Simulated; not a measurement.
{"formula": "NH4CsF2", "space_group": "Pnma", "property": "electric field gradients and quadrupole couplings", "method": {"name": "r²SCAN", "program": "dft", "known_error": "In our tests on 74 crystals, 83 quadrupole couplings of various elements lay typically 10% from the measured ones, and within 25% four times in five, though small ones can be far off."}, "notes": ["The gradients are for atoms at rest. Vzz is the tensor's principal value of largest size. A coupling is the size of eQVzz/h, for the isotope's tabulated quadrupole moment Q (Stone, IAEA, INDC(NDS)-0833, 2021). A site's number counts its element's sites in the structure's order.", "Our tests had no ²H, and no ¹⁴N in a molecule. Where water or a CH₃, NH₃ or NH₄ group turns, a measured coupling is an average, and can be far smaller.", "The remaining notes are on the crystal's structure and ground state.", "The gap in r²SCAN is typically 20 to 30% too narrow, by our tests."], "structure": {"cell": {"a": 7.189, "b": 4.139, "c": 13.622}, "sites": [["Cs", "4c", 0.1084, 0.25, 0.1444], ["N", "4c", 0.3574, 0.25, 0.8934], ["H", "4c", 0.2658, 0.25, 0.8331], ["H", "4c", 0.4895, 0.25, 0.8639], ["H", "8d", 0.1698, 0.545, 0.4361], ["F", "4c", 0.1365, 0.25, 0.7398], ["F", "4c", 0.2593, 0.25, 0.4984]], "relaxed_in": "r²SCAN", "starting_structure": "a calculated one from the Materials Project"}, "values": {"sites": {"Cs": {"Vzz_1e21_V_per_m2": -4.19, "asymmetry": 0.1, "isotope": "133Cs", "quadrupole_coupling_size_MHz": 0.348, "highest_NQR_line_MHz": 0.074}, "N": {"Vzz_1e21_V_per_m2": 0.6, "asymmetry": 0.67, "Vzz_axis": "towards a neighbouring H", "isotope": "14N", "quadrupole_coupling_size_MHz": 0.296, "highest_NQR_line_MHz": 0.272}, "H1": {"Vzz_1e21_V_per_m2": 2.04, "asymmetry": 0.0, "isotope": "2H", "quadrupole_coupling_size_MHz": 0.141, "highest_NQR_line_MHz": 0.106}, "H2": {"Vzz_1e21_V_per_m2": 2.78, "asymmetry": 0.06, "isotope": "2H", "quadrupole_coupling_size_MHz": 0.192, "highest_NQR_line_MHz": 0.147}, "H3": {"Vzz_1e21_V_per_m2": 2.23, "asymmetry": 0.03, "isotope": "2H", "quadrupole_coupling_size_MHz": 0.154, "highest_NQR_line_MHz": 0.117}, "F1": {"Vzz_1e21_V_per_m2": 2.9, "asymmetry": 0.24}, "F2": {"Vzz_1e21_V_per_m2": -1.81, "asymmetry": 0.05}}}, "ground_state": {"method": "r²SCAN", "program": "dft", "energy_above_hull_meV_per_atom": 0, "magnetic_order": "none"}, "notes_on_the_results": {"notes": ["By Löwdin's projections, N's p orbital along the axis of Vzz holds 1.41 electrons, and the two across it 1.44 each on average. These counts move charge from anions to cations, so they compare only between sites with like neighbours, and to about 0.03 electron. In our tests an imbalance of under 0.2 electron followed the gradient poorly."]}, "run_times": {"this_property": ["r²SCAN single point with electric field gradients (32 atoms, 96 k-points): 7 s on 16 vCPUs (AMD EPYC).", "r²SCAN single point (32 atoms, 96 k-points): 7 s on 16 vCPUs (AMD EPYC).", "Together these used 3.7 vCPU-minutes."]}}